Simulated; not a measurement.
{"material": "Pm-3m LaB₆(111) on Fm-3m Au(111)", "family": "joints between two conductors", "design": {"substrate": "Au", "film": "LaB6", "fit": 1}, "method": "One abrupt interface between two stoichiometric slabs in vacuum, at 0 K, with the film strained to the substrate. Indices are on the axes of each space group's standard setting. Each crystal was relaxed beforehand in r²SCAN+rVV10 in VASP. The learned potential PET-MAD ranked its faces and endings, and with D3 chose the arrangement, and but for magnetic metals and some other magnets set the film's thinning and inner displacements and each slab's far face, which DFT holds as they are. r²SCAN+rVV10 in our DFT code (PAW, 480 eV, dipole correction) relaxed up to 6 Å on each side of the interface, and the same atoms of each slab alone, for up to three pairs of endings. The values are those of the pair with the highest work of separation less the cost of its two cuts, which is the potential's less what the bare slabs gain in DFT.", "check_against_measurements": {"summary": "The works were compared with published values for 30 pairs. The 6 pairs of solid elements, whose values rest on estimated surface energies, were 0.27 J/m² off (root mean square), but the 24 of a metal on a carbide, nitride or boride, mostly measured as liquid drops and then raised by 28% (the median by which the solid metals' calculated surface energies exceed their liquids' measured surface tensions), were 1.3 J/m² too high on average, and their differences hardly beat predicting none (1.15 against 1.26 J/m²). The work functions of 41 faces, nearly all of elements, were 0.31 eV off, and 0.11 eV too low on average. Works between other compounds, and the distance, are unchecked. About a fifth of the library was added after this comparison: most of its magnets, ordered alloys and semimetals, every crystal of over 24 atoms, and those with Pr, Nd or a noble gas.", "properties": {"work of separation": {"bar": "missed, with an error in a change of 1.18 J/m², against a bar of 0.45 and 1.44 for predicting no change", "least_change_taken_as_resolved": "1.45 J/m²"}, "contact potential": {"bar": "missed, with an error in a change of 0.41 eV, against a bar of 0.30 and 0.82 for predicting no change", "least_change_taken_as_resolved": "0.45 eV"}}}, "warnings": ["Nothing tests how far the two crystals would react in time, or whether this interface could be grown. Other faces, endings or oxygen contents can give very different values."], "substrate": {"formula": "Au", "space_group": "Fm-3m", "lattice_lengths_A": [4.112, 4.112, 4.112], "face": "(111)", "cells_in_the_ending": 1, "outer_planes_before_relaxing": "Au, Au at 2.4 Å", "bare_work_function_eV": 5.16}, "film": {"formula": "LaB6", "space_group": "Pm-3m", "lattice_lengths_A": [4.148, 4.148, 4.148], "face": "(111)", "cells_in_the_ending": 1, "outer_planes_before_relaxing": "B₃, La at 0.5 Å, B₃ at 1.0 Å, B₃ at 2.4 Å", "on_the_relaxed_bare_face": "each element's outermost atom lies at a depth of 0.0 Å for B and 0.5 Å for La", "note": "The lattice lengths are the unstrained crystal's, and the bare levels the strained film's.", "bare_work_function_eV": 3.92}, "fit": "1 cell of LaB₆(111) on 4 of Au(111), with [1-10] along [10-1], in 29.3 Å² and 55 atoms; the film is strained by −0.9% and −0.9% in the plane and +0.5% along its normal", "values": {"work_of_separation_J_per_m2": 1.92, "shortest_distance_across_A": 2.37, "contact_potential_eV": -1.24}, "standard_errors": {}, "definitions": {"work_of_separation_J_per_m2": "The energy to part the interface into two relaxed slabs, with the film still strained.", "shortest_distance_across_A": "The shortest distance between an atom of the substrate and one of the film.", "contact_potential_eV": "The film's work function less the substrate's, on the bare faces that join."}, "search": ["the learned potential PET-MAD, with D3's dispersion, relaxed 32 placings, and has a work of separation of 1.74 J/m² for this one", "LaB₆ ends, before relaxing and in one cell of its face, in B₃, La at 0.5 Å, B₃ at 1.0 Å, B₃ at 2.4 Å"], "other_endings": [], "bonding": "shortest distance across 2.37 Å (B–Au, the film's atom first); contacts within 1.17 times their covalent radii and 0.7 Å of both atoms' shortest: B–Au 20.5 per nm² at 2.37–2.39 Å", "structure": {"cell_A": [[5.815, 0.0, 0.0], [-2.907, 5.036, 0.0], [0.0, 0.0, 35.84]], "symbols": "Au Au Au Au Au Au Au Au Au Au Au Au Au Au Au Au Au Au Au Au B B B La B B B B B B La B B B B B B La B B B B B B La B B B B B B La B B B", "substrate_atoms": 20, "positions_from_the_learned_potential_A": [[0.0, 1.68, 6.91], [2.91, 5.03, 9.34], [1.45, 0.84, 11.71], [0.02, 1.67, 14.11], [-2.9, 5.04, 16.52], [-1.45, 4.19, 6.91], [4.36, 2.51, 9.34], [0.0, 3.36, 11.71], [-1.45, 4.22, 14.11], [-1.44, 2.52, 16.38], [2.91, 1.68, 6.91], [0.0, 5.03, 9.34], [4.36, 0.84, 11.71], [2.89, 1.67, 14.11], [2.92, 0.0, 16.51], [1.46, 4.19, 6.91], [1.45, 2.51, 9.34], [2.91, 3.36, 11.71], [1.46, 4.2, 14.05], [1.46, 2.52, 16.52], [2.26, 1.3, 28.93], [0.66, 1.3, 28.92], [-1.44, 4.95, 28.93], [1.45, 4.19, 28.51], [3.51, 2.02, 28.17], [-0.59, 2.02, 28.17], [-1.45, 3.5, 28.18], [-0.58, 3.01, 26.69], [3.5, 3.02, 26.69], [4.36, 1.52, 26.69], [1.46, 0.84, 26.15], [0.59, 3.69, 25.71], [2.33, 3.7, 25.71], [4.36, 0.17, 25.71], [2.31, 4.71, 24.26], [0.58, 4.68, 24.26], [1.48, 3.2, 24.25], [-1.45, 2.52, 23.78], [0.58, 0.34, 23.27], [2.33, 0.33, 23.27], [1.47, 1.85, 23.27], [2.34, 1.34, 21.85], [0.58, 1.35, 21.85], [-1.46, 4.86, 21.85], [1.46, 4.19, 21.22], [3.5, 2.01, 20.84], [-0.58, 2.02, 20.85], [-1.45, 3.53, 20.84], [-0.58, 3.03, 19.38], [3.49, 3.02, 19.38], [4.37, 1.51, 19.39], [1.46, 0.84, 19.11], [0.59, 3.7, 18.38], [2.32, 3.7, 18.39], [4.37, 0.16, 18.38]], "relaxed_positions_A": [[0.0, 1.68, 6.91], [2.91, 5.03, 9.34], [1.45, 0.84, 11.71], [0.03, 1.66, 14.08], [-2.88, 5.02, 16.48], [-1.45, 4.19, 6.91], [4.36, 2.51, 9.34], [0.0, 3.36, 11.71], [-1.44, 4.21, 14.08], [-1.43, 2.51, 16.35], [2.91, 1.68, 6.91], [0.0, 5.03, 9.34], [4.36, 0.84, 11.71], [2.9, 1.67, 14.08], [2.93, -0.01, 16.48], [1.46, 4.19, 6.91], [1.45, 2.51, 9.34], [2.91, 3.36, 11.71], [1.46, 4.19, 14.03], [1.48, 2.5, 16.48], [2.27, 1.3, 28.91], [0.66, 1.3, 28.91], [-1.44, 4.95, 28.91], [1.45, 4.19, 28.5], [3.51, 2.02, 28.16], [-0.59, 2.02, 28.16], [-1.44, 3.5, 28.16], [-0.58, 3.01, 26.68], [3.5, 3.02, 26.68], [4.37, 1.52, 26.68], [1.46, 0.83, 26.14], [0.59, 3.69, 25.69], [2.34, 3.7, 25.7], [4.36, 0.17, 25.69], [2.32, 4.71, 24.24], [0.59, 4.68, 24.24], [1.48, 3.2, 24.24], [-1.45, 2.52, 23.77], [0.58, 0.34, 23.27], [2.34, 0.32, 23.27], [1.47, 1.85, 23.27], [2.35, 1.34, 21.84], [0.59, 1.35, 21.84], [-1.45, 4.85, 21.84], [1.46, 4.19, 21.32], [3.5, 2.01, 20.83], [-0.56, 2.01, 20.83], [-1.45, 3.53, 20.83], [-0.55, 3.03, 19.38], [3.49, 3.02, 19.38], [4.38, 1.49, 19.38], [1.46, 0.84, 19.09], [0.61, 3.69, 18.36], [2.33, 3.69, 18.35], [4.38, 0.15, 18.36]], "largest_force_eV_per_A": 0.008}, "run_times": ["structure search with the learned potential PET-MAD and D3 (55 atoms): 115 s on 16 vCPUs (AMD EPYC).", "r²SCAN+rVV10 relaxation of a slab in our DFT code, 3 runs (20 to 55 atoms): 56 to 243 s each on 16 vCPUs (AMD EPYC, Intel Xeon).", "r²SCAN+rVV10 single point of a slab in our DFT code, 3 runs (20 to 55 atoms): 11 to 51 s each on 16 vCPUs (AMD EPYC)."]}